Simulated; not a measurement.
{"formula": "Mn4Co7As6", "space_group": "Im-3m", "property": "magnetic ground state among collinear orders", "method": {"name": "r²SCAN", "program": "dft", "known_error": "On metals of V to Ni other than oxides and halides in our tests, it told rightly whether a magnet has a net moment or is an antiferromagnet in 82 of 96, made strong magnets' net moments 14% too large on average, and gave moments to 13 of 22 that have no magnetic order. Its competing phases and elements may have used any of our builds. Put on one zero, their energies agreed within 0.13 meV per atom in nine of ten, but about one magnetic run in fifty ended in another state."}, "notes": ["The moments are spins alone, and a site's is that within a sphere whose radius is about 0.4 of its atom's shortest bond.", "A label such as Co1 counts that element's sites, in the structure's order.", "The polarisation is averaged over about 0.1 eV.", "Moments that are too large can reverse the polarisation's sign, as they do in iron.", "r²SCAN puts the magnetic metals Cr, Fe and Co too low in energy beside many of their compounds, so one that has been made can seem unstable, most of all where that element is among its competing phases.", "In our tests r²SCAN made most magnetic metals' net moments too large, a few by over half. A weak moment can be several times too large, and even a large one may not be real."], "caution": "Some of these results are doubtful; see the notes after them.", "values": {"magnetic_order": "ferromagnetic", "kind_of_order_is_decided_in_this_method": true, "net_moment_μB_per_formula_unit": 25.03, "magnetisation_T": 1.27, "site_moments_μB": {"Mn": 4.06, "Co1": 0.77, "Co2": 1.43, "As": -0.03}, "spin_polarisation_at_fermi_level_percent": 80, "list_of_orders": [{"order": "parallel spins", "energy_meV_per_magnetic_atom": 0}, {"order": "spins opposed in 1/3 of the Co2–Mn pairs at 2.72 Å, 1/3 of the Co2–Co2 pairs at 2.72 Å and 1/3 of the Mn–Mn pairs at 3.85 Å (0.7 to 1.4 μB on Co)", "energy_meV_per_magnetic_atom": 42}, {"order": "spins opposed in 1/3 of the Co2–Mn pairs at 2.72 Å, 2/3 of the Co2–Co2 pairs at 2.72 Å and 1/3 of the Mn–Mn pairs at 3.85 Å (0.7 to 1.4 μB on Co)", "energy_meV_per_magnetic_atom": 46}, {"order": "spins opposed in all of the Co2–Mn pairs at 2.72 Å, none of the Co2–Co2 pairs at 2.72 Å and none of the Mn–Mn pairs at 3.85 Å", "energy_meV_per_magnetic_atom": 84}]}, "structure": {"cell": {"a": 7.707}, "sites": [["Mn", "8c", 0.25, 0.25, 0.25], ["Co", "2a", 0, 0, 0], ["Co", "12d", 0.25, 0, 0.5], ["As", "12e", 0.3083, 0, 0]], "relaxed_in": "r²SCAN", "starting_structure": "a calculated one from the Alexandria database"}, "ground_state": {"method": "r²SCAN", "program": "dft", "energy_above_hull_meV_per_atom": 43}, "notes_on_the_results": {"notes": ["By their coarse meshes of k-points, the list's energies can be several meV off.", "This is the lowest state found from ten collinear starts. The list's distances and energies, per Mn or Co atom, are from rougher runs with fewer k-points, on the structure relaxed from parallel spins. With the two compared states relaxed and with the full k-points, the best other state lies 28 meV per Mn or Co atom higher. The list leaves out further states, from +70 up.", "The minority spin has a gap of 0.11 eV, with the Fermi level within 0.05 eV of its lower edge."]}}